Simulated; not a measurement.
{"formula": "InAlP2", "space_group": "I-42d", "property": "point defect", "of": {"defect": "interstitial P"}, "method": {"name": "HSE06 supercell at one k-point, with the atoms held where r²SCAN left them after a search in PBEsol, and corrected for its size", "program": "VASP 6.6.1, with our DFT code for the band gap and the permittivities, and pydefect 0.10.1 for the correction", "known_error": "This sort of defect wasn't checked systematically, but donors' levels deeper than 0.1 eV were 0.3 eV from measured ones on average, and anion vacancies' 0.5 eV."}, "notes": ["Charges from +3 to −3 were calculated, in a supercell of 48 atoms whose images lie 10.6 Å apart. There, at one mean-value k-point, away from Γ, VASP relaxed 23 defect structures with PBEsol, and then, with r²SCAN, the best at each charge that the defect held. A relaxation stops, often at its first step in the second functional, once it is predicted to gain under 4 meV more in the first or 8 meV in the second, and that gain is counted. One that runs out of steps may have up to 50 meV left. The size correction (after Kumagai and Oba) uses a static permittivity of 10.9 to 11.1 by axis.", "VASP then ran HSE06 on six of the defect's structures and on the perfect cell, with the atoms held. Those are the states that were stable in r²SCAN or might become so, and the hybrid hasn't tested any other charge. The valence-band top is the perfect cell's highest level, moved by r²SCAN's step from its k-point to the true top, and the gap of 2.4 eV is HSE06's by our DFT code.", "Each charge's spin was chosen in PBEsol, at a k-point that splits degenerate levels, so a higher one may be the true one. Only its likeliest places were calculated, so a lower one may have been missed. Only the nearest neighbours are listed, so longer bonds may be left out.", "The remaining notes are on the crystal's structure and ground state.", "The gap in r²SCAN is typically 20 to 30% too narrow, by our tests."], "caution": "Some of these results are doubtful; see the notes after them.", "structure": {"cell": {"a": 5.691, "c": 11.327}, "sites": [["In", "4a", 0, 0, 0], ["Al", "4b", 0, 0, 0.5], ["P", "8d", 0.2773, 0.25, 0.125]], "relaxed_in": "r²SCAN", "starting_structure": "a calculated one from the Alexandria database"}, "values": {"host_band_gap_eV": 2.36, "stable_charges": [3, 1, 0, -1], "further_charges_may_be_stable": true, "transition_levels": [{"charges": "+3/+1", "above_valence_band_eV": 0.11, "below_conduction_band_eV": 2.25}, {"charges": "+1/0", "above_valence_band_eV": 1.21, "below_conduction_band_eV": 1.14}, {"charges": "0/-1", "above_valence_band_eV": 1.45, "below_conduction_band_eV": 0.91}]}, "ground_state": {"method": "r²SCAN", "program": "our DFT code", "energy_above_hull_meV_per_atom": 0, "magnetic_order": "none"}, "notes_on_the_results": {"notes": ["As the Fermi level rises through the gap, the defect's charge goes from +3 to +1, then 0, then −1. (+3/+1) lies 0.11 eV above the valence-band top and 2.25 eV below the conduction-band bottom. It takes more than one electron at once, but there the charge +2 lies 0.06 eV higher, so near that a negative U isn't shown. (+1/0) lies 1.21 eV above the valence-band top and 1.14 eV below the conduction-band bottom. (0/−1) lies 1.45 eV above the valence-band top and 0.91 eV below the conduction-band bottom.", "Counting from the valence-band top, the study from r²SCAN's energies, in the same gap, has (+3/+1) at 0.12 eV; (+1/0) at 1.13 eV; (0/−1) at 1.46 eV.", "At a charge of −1, it has 1 P at 2.21 Å and 2 Al at 2.24 to 2.45 Å, and one P atom has moved 1.1 Å away from it. At a charge of 0, with one unpaired electron and 73% of the atoms' spin on two P, it has 1 P at 2.12 Å and 2 Al at 2.28 to 2.55 Å, and one P atom has moved 1.1 Å away from it. At a charge of +1, it has 2 P at 2.16 to 2.27 Å and 1 Al at 2.23 Å, and one Al atom has moved 0.8 Å away from it. At a charge of +3, it has 4 P at 2.31 to 2.41 Å.", "That near the valence-band top, and at so high a charge, (+3/+1) may not lie in the gap at all, given the error of the correction for the cell's size. The search stops at a charge of +3, though the defect has more electrons to lose. So a level may be missing where the Fermi level is low."]}, "run_times": {"this_property": ["Our DFT code, r²SCAN single point (8 atoms, 75 k-points): 5 s on 4 vCPUs (AMD EPYC).", "Our DFT code, HSE06 single point with band energies (8 atoms, 75 k-points, bands at 3 k-points): 38 s on 16 vCPUs (AMD EPYC).", "Our DFT code, r²SCAN single point with band energies (8 atoms, 5×5×5 k-mesh, bands at 4 k-points): 6 s on 4 vCPUs (AMD EPYC).", "Our DFT code, r²SCAN DFPT Γ-point phonons, permittivity and Born charges with their ground state (8 atoms, 75 k-points, 7×7×7 k-mesh for the density and further k-points of its own for the field's response): 26 s on 16 vCPUs (AMD EPYC).", "pydefect, finite-size charge corrections, 36 runs: 2 to 3 s each on 4 vCPUs, summing to 76 s.", "Its runs, timed or not, include those on the perfect crystal, and the semilocal search for the defect's structures."]}}